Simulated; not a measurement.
{"formula": "YMg2Ga6", "space_group": "P6/mmm", "property": "relaxed structure and formation energy", "method": {"name": "r²SCAN", "program": "dft", "known_error": "On alloys and other crystals with few anions or none in our tests, it missed measured formation enthalpies by 0.05 eV per atom and volumes by 1.5% on average. Its competing phases and elements may have used any of our builds. Put on one zero, their energies agreed within 0.13 meV per atom in nine of ten, but about one magnetic run in fifty ended in another state."}, "notes": ["DFT took every step of the relaxation. No distortion of lower symmetry was looked for, except any that an order of spins or orbitals brings, so the crystal may be unstable against one.", "The hull is built from a list of measured and predicted phases of these elements, in the same method. Most of those were relaxed by a learned potential and then loosely by DFT, which in a few left the potential's cell as it was.", "In our tests the cohesive energies of 22 transition metals missed by 0.4 eV per atom on average, and a compound carries its elements' errors in proportion.", "The states at the Fermi level are averaged over about 0.1 eV.", "The formation energy is relative to hcp Y (ferromagnetic in r²SCAN, unlike the real metal; the moments lower that metal by about 40 meV per Y atom), hcp Mg and α-Ga.", "Our list of phases has no other structure of this formula, so none was compared."], "caution": "Some of these results are doubtful; see the notes after them.", "values": {"formation_energy_eV_per_atom": -0.273, "energy_above_hull_meV_per_atom": 85, "cohesive_energy_eV_per_atom": 3.0, "band_gap_eV": 0.0, "states_at_fermi_level_per_eV_per_atom": 0.33, "unenhanced_sommerfeld_coefficient_mJ_per_K2_per_mol_of_atoms": 0.78, "density_g_per_cm3": 5.42, "volume_Å3_per_atom": 18.92, "magnetic_order": "none", "dimensions_of_bonding": 3, "is_polar": false, "nearest_neighbours_Å": {"Ga–Ga": 2.48, "Mg–Ga": 3.04, "Y–Ga": 3.08}, "neighbours": {"Y": "12 Ga at 3.08 Å and 2 Y at 3.37 Å", "Mg": "12 Ga at 3.04 Å and 2 Mg at 3.37 Å", "Ga": "3 Ga (1 at 2.48 and 2 at 2.58 Å), 4 Mg at 3.04 Å and 2 Y at 3.08 Å"}, "lowest_mixture_of_other_formulas": [{"formula": "MgGa2", "space_group": "P6_3/mmc", "share_of_atoms": 0.667, "formation_energy_eV_per_atom": -0.149, "structure_is_from": "the Materials Project"}, {"formula": "YGa2", "space_group": "P6/mmm", "share_of_atoms": 0.333, "formation_energy_eV_per_atom": -0.773, "structure_is_from": "the Materials Project"}], "energy_above_that_mixture_meV_per_atom": 85}, "structure": {"cell": {"a": 7.633, "c": 3.375}, "sites": [["Y", "1a", 0, 0, 0], ["Mg", "2c", "1/3", "2/3", 0], ["Ga", "6k", 0.3375, 0, 0.5]], "relaxed_in": "r²SCAN", "before_relaxation": {"source": "a calculated one from the Alexandria database", "space_group": "P6/mmm", "cell": {"a": 7.784, "c": 3.33}, "sites": [["Y", "1a", 0, 0, 0], ["Mg", "2c", "1/3", "2/3", 0], ["Ga", "6k", 0.3373, 0, 0.5]]}}, "notes_on_the_results": {"notes": ["Started from a learned potential's guess instead, DFT relaxes the crystal into another form, which isn't clearly lower.", "Weak moments appear on a coarse mesh of k-points, but not on the finest."]}, "run_times": {"relaxation_and_ground_state": ["The learned potential PET-MAD, first guess at the structure, which DFT may not use (9 atoms): 13 s on 4 vCPUs (AMD EPYC).", "r²SCAN single point, 19 runs: from 7 s (9 atoms, 275 k-points, light settings) to 32 s (9 atoms, 735 k-points, spin-polarised) on 4 vCPUs (AMD EPYC), summing to 5.0 min.", "r²SCAN single point, 5 runs (18 atoms, spin-polarised, light settings): from 8 s (150 k-points) to 18 s (198 k-points) on 16 vCPUs (AMD EPYC), summing to 62 s.", "r²SCAN relaxation, 2 runs (9 atoms): 19 s (250 k-points, 6 steps) and 22 s (128 k-points, spin-polarised, 4 steps) on 4 vCPUs (AMD EPYC).", "r²SCAN relaxation, 4 runs (9 atoms): from 10 s (735 k-points, 5 steps) to 22 s (275 k-points, spin-polarised, 7 steps) on 16 vCPUs (AMD EPYC), summing to 65 s.", "r²SCAN single point with band energies (9 atoms, 300 k-points, bands at 140 k-points): 6 s on 16 vCPUs (AMD EPYC).", "Together these used 59 vCPU-minutes."]}}